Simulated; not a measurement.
{"formula": "Na2C2", "space_group": "Immm", "property": "band gap", "method": {"name": "HSE06, without phonons or spin–orbit coupling, but for the values that name the coupling", "program": "dft", "known_error": "In our tests on crystals other than halides to which it gave 4 to 6 eV, HSE06 missed 14 measured band gaps by 0.4 eV on average, nearly always too narrow, and 28 edges of absorption by as much, either way."}, "notes": ["Coordinates of k are in the reciprocal axes of the conventional cell."], "structure": {"cell": {"a": 4.123, "b": 5.401, "c": 6.321}, "sites": [["Na", "4i", 0, 0, 0.2455], ["C", "4g", 0, 0.384, 0]], "relaxed_in": "r²SCAN", "starting_structure": "a measured one from the Crystallography Open Database"}, "values": {"band_gap_eV": 4.78, "gap_type": "indirect, but nearly direct", "valence_top_at": "zone-boundary point k = (0.5, 0.5, 0.5)", "conduction_bottom_at": "zone-boundary point k = (0.5, 0.5, 0)", "least_direct_gap_eV": 4.81, "least_direct_gap_at": "zone-boundary point k = (0.5, 0.5, 0)", "band_gap_with_spin_orbit_eV": 4.78}, "ground_state": {"method": "r²SCAN", "program": "dft", "energy_above_hull_meV_per_atom": 114, "band_gap_eV": 3.79, "magnetic_order": "none"}, "notes_on_the_results": {"notes": ["Spin–orbit coupling doesn't change the gap in r²SCAN on this structure, and so is taken not to change HSE06's."]}, "run_times": {"this_property": ["HSE06 single point with band energies (4 atoms, 75 k-points, bands at 4 k-points): 7 s on 16 vCPUs (AMD EPYC).", "r²SCAN+SOC single point with band energies (4 atoms, 144 k-points, with a search for the band edges over many further k-points): 9 s on 4 vCPUs (AMD EPYC).", "Together these used 2.5 vCPU-minutes.", "Of these, the runs added for a study of the band edges with spin–orbit coupling (methods run: r²SCAN+SOC) used 36 vCPU-seconds.", "A calculation may also rest on runs that weren't added for it."]}}